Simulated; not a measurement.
{"formula": "ScNiSn", "space_group": "P-62m", "property": "Bader charges", "method": {"name": "r²SCAN, with Bader's analysis of the density", "program": "our DFT code", "known_error": "In our tests on over 100 crystals, our DFT code's and VASP's mean charges of an element differed by 0.01 e in the median, and by about 0.3 e at most, in perchlorates, where our DFT code's match a calculation with all the electrons."}, "notes": ["Sites are numbered by element in the order of the structure's list, and are given only where an element's atoms differ by 0.05 e or more.", "A Bader charge is not an oxidation state: in a salt it's usually smaller, and in an alloy it also counts how the atoms share the space.", "Our own script averages the atoms' charges, and gives any maximum of the density on a bond between two like atoms of a non-metal or metalloid to those atoms.", "Electrons between the atoms, as in an electride, count as an atom's unless the density has a maximum there.", "The values leave out spin–orbit coupling."], "structure": {"cell": {"a": 7.188, "c": 3.529}, "sites": [["Sc", "3f", 0.3959, 0, 0], ["Ni", "1a", 0, 0, 0], ["Ni", "2d", "1/3", "2/3", 0.5], ["Sn", "3g", 0.7296, 0, 0.5]], "relaxed_in": "r²SCAN", "starting_structure": "a calculated one from the Materials Project"}, "values": {"mean_charges_e": {"Sc": 1.53, "Ni": -1.07, "Sn": -0.46}, "charges_of_unlike_sites_e": {"Ni1": -0.86, "Ni2": -1.17}, "mean_basin_volumes_Å3": {"Sc": 11.3, "Ni": 18.2, "Sn": 23.1}}, "ground_state": {"method": "r²SCAN", "program": "our DFT code", "energy_above_hull_meV_per_atom": 0, "magnetic_order": "none"}, "run_times": {"this_property": ["Our DFT code, r²SCAN single point with Bader charges (9 atoms, 686 k-points): 19 s on 4 vCPUs (AMD EPYC)."]}}